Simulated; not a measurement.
{"formula": "La11In6Ge4", "space_group": "I4/mmm", "property": "relaxed structure and formation energy", "method": {"name": "r²SCAN", "program": "dft", "known_error": "On alloys and other crystals with few anions or none in our tests, it missed measured formation enthalpies by 0.05 eV per atom and volumes by 1.5% on average. Its competing phases and elements may have used any of our builds. Put on one zero, their energies agreed within 0.13 meV per atom in nine of ten, but about one magnetic run in fifty ended in another state."}, "notes": ["A learned potential took the relaxation's first steps, and DFT finished it. No distortion of lower symmetry was looked for, except any that an order of spins or orbitals brings, so the crystal may be unstable against one.", "The hull is built from a list of measured and predicted phases of these elements, in the same method. Most of those were relaxed by a learned potential and then loosely by DFT, which in a few left the potential's cell as it was.", "The states at the Fermi level are averaged over about 0.1 eV.", "A label such as La1 counts that element's sites, in the structure's order.", "The formation energy is relative to double hcp La, tetragonal In and diamond Ge.", "Our list of phases has no other structure of this formula, so none was compared."], "caution": "Some of these results are doubtful; see the notes after them.", "values": {"formation_energy_eV_per_atom": -0.792, "energy_above_hull_meV_per_atom": 9, "cohesive_energy_eV_per_atom": 4.28, "band_gap_eV": 0.0, "states_at_fermi_level_per_eV_per_atom": 0.63, "unenhanced_sommerfeld_coefficient_mJ_per_K2_per_mol_of_atoms": 1.48, "density_g_per_cm3": 6.54, "volume_Å3_per_atom": 30.31, "magnetic_order": "ferromagnetic", "kind_of_order_is_decided_in_this_method": false, "net_moment_μB_per_formula_unit": 0.88, "dimensions_of_bonding": 3, "is_polar": false, "nearest_neighbours_Å": {"La–Ge": 2.98, "In–In": 3.08, "La–In": 3.3}, "neighbours": {"La1": "8 In (4 at 3.50 and 4 at 3.60 Å), 1 Ge at 3.64 Å and 4 La at 4.00 Å", "La2": "4 Ge (2 at 2.98 and 2 at 3.59 Å, the nearest two 177° apart), 3 In (1 at 3.56 and 2 at 3.62 Å) and 4 La at 3.95 Å", "La3": "3 Ge (1 at 3.21, 1 at 3.27 and 1 at 3.41 Å), 4 In (2 at 3.53 and 2 at 3.63 Å) and 6 La at 3.83 to 4.00 Å", "La4": "3 Ge (2 at 3.15 and 1 at 3.24 Å), 5 La (1 at 3.26 and 4 at 3.80 to 3.92 Å) and 4 In (2 at 3.30 and 2 at 3.49 Å)", "In1": "4 In (2 at 3.11 and 2 at 3.21 Å) and 7 La (4 at 3.49, 2 at 3.50 and 1 at 3.56 Å)", "In2": "2 In at 3.08 and 3.21 Å and 8 La at 3.30 to 3.63 Å", "Ge1": "8 La (4 at 3.21 and 4 at 3.24 Å) [triangular dodecahedron]", "Ge2": "9 La (4 at 3.27, 4 at 3.59 and 1 at 3.64 Å)", "Ge3": "8 La (2 at 2.98, 4 at 3.15 and 2 at 3.41 Å)"}, "shortest_distances_of_other_pairs_Å": {"Ge–Ge": 3.82}, "lowest_mixture_of_other_formulas": [{"formula": "LaIn", "space_group": "I4/mmm", "share_of_atoms": 0.492, "formation_energy_eV_per_atom": -0.66, "structure_is_from": "our own calculations"}, {"formula": "La4Ge3", "space_group": "I-43d", "share_of_atoms": 0.444, "formation_energy_eV_per_atom": -0.974, "structure_is_by_analogy": true}, {"formula": "La3In5", "space_group": "Cmcm", "share_of_atoms": 0.064, "formation_energy_eV_per_atom": -0.686, "structure_is_by_analogy": true}], "energy_above_that_mixture_meV_per_atom": 9}, "measured": ["Measured at an unlisted temperature: a = 12.073 Å and c = 16.829 Å (Mao and Guloy, Journal of Alloys and Compounds 322, 135, 2001; COD 1525911). The relaxed volume is 3.8% larger. Only the cell is compared, since that entry's coordinates are uncertain.", "Measured: volume 29.20 Å³/atom (diffraction)."], "structure": {"cell": {"a": 12.236, "c": 17.004}, "sites": [["La", "4e", 0, 0, 0.3397], ["La", "8h", 0.1671, 0.1671, 0], ["La", "16n", 0, 0.2517, 0.1892], ["La", "16n", 0, 0.3446, 0.4043], ["In", "8h", 0.3728, 0.3728, 0], ["In", "16m", 0.2077, 0.2077, 0.3298], ["Ge", "4d", 0, 0.5, 0.25], ["Ge", "4e", 0, 0, 0.1254], ["Ge", "8i", 0.344, 0, 0]], "relaxed_in": "r²SCAN", "before_relaxation": {"source": "a calculated one from the Open Quantum Materials Database", "space_group": "I4/mmm", "cell": {"a": 12.253, "c": 16.845}, "sites": [["La", "4e", 0, 0, 0.3386], ["La", "8h", 0.1667, 0.1667, 0], ["La", "16n", 0, 0.2517, 0.188], ["La", "16n", 0, 0.3454, 0.4047], ["In", "8h", 0.3721, 0.3721, 0], ["In", "16m", 0.2079, 0.2079, 0.329], ["Ge", "4d", 0, 0.5, 0.25], ["Ge", "4e", 0, 0, 0.1221], ["Ge", "8i", 0.3437, 0, 0]]}}, "notes_on_the_results": {"notes": ["The relaxed crystal is itself among the listed phases, and the Materials Project or the COD lists a sample in its space group.", "The magnetic order is undecided, since a rougher run with opposed spins, which are slight within the atomic spheres, ended near or below parallel spins and wasn't followed up. DFT often gives a metal weak moments that the real one lacks, so this one's may not be real."]}, "run_times": {"relaxation_and_ground_state": ["The learned potential PET-MAD, first guess at the structure, which DFT may not use (42 atoms): 17 s on 4 vCPUs (AMD EPYC).", "r²SCAN single point, 13 runs: from 14 s (42 atoms, 3×3×3 k-mesh, light settings) to 3.9 min (42 atoms, 3×3×3 k-mesh, spin-polarised, light settings) on 16 vCPUs (AMD EPYC), summing to 17 min.", "r²SCAN relaxation (42 atoms, 3×3×3 k-mesh, spin-polarised, 5 steps): 1.8 min on 16 vCPUs (AMD EPYC).", "r²SCAN single point with band energies (42 atoms, 75 k-points, bands at 37 k-points, spin-polarised): 3.4 min on 16 vCPUs (AMD EPYC).", "Together these used 5.9 vCPU-hours."]}}